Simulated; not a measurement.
{"formula": "Rb2BaPaS4", "space_group": "P2/m", "property": "effective masses", "method": {"name": "r²SCAN+rVV10 without spin–orbit coupling or phonons, as the bare bands' conductivity masses, averaged over each edge's carriers at 300 K", "program": "The DFT code and BoltzTraP2 26.3.1"}, "notes": ["A carrier's mass is the harmonic mean over directions.", "The distance to the next band is the least at one k-point, among the states within 0.1 eV of the edge.", "A density-of-states mass is that of one band with both spins which would hold as many carriers.", "The moments are held in their order, which a real crystal may have lost at 300 K. Another order, even of nearly the same energy, can halve or double a heavy mass.", "Values are capped at 50 mₑ. A heavier mass is only rough, and the interpolation's noise can make it far too light.", "In reality an actinide's 5f bands are much changed by spin–orbit coupling and by correlation, which are left out, so the figures for any edge that is made of them are only a rough guide.", "Coordinates of k are in the reciprocal axes of the conventional cell.", "The remaining notes are on the crystal's structure and ground state.", "Few compounds of Pa have been made, so a missing competing phase is likelier than usual.", "A partly filled 5f shell has several states in r²SCAN, and a calculation can end in one that is up to 0.1 eV per atom above the lowest, with another gap and another ranking of the magnetic orders.", "r²SCAN puts the filled 5f levels of protactinium too high and the empty ones too low, so the real gap may be much wider than r²SCAN's.", "With spin–orbit coupling a gap in r²SCAN+rVV10 is usually too narrow, so it needn't be nearer the real one than the gap without.", "r²SCAN+rVV10 can choose the wrong magnetic order, or give one to a crystal that really has none."], "caution": "Some of these results are doubtful; see the notes after them.", "values": {"electron_mass_mₑ": 3.3, "electron_masses_by_direction_mₑ": {"at 4° from [101]": 2.2, "along b": 3.5, "at 2° from [10−1]": 6.4}, "electron_density_of_states_mass_mₑ": 1.8, "effective_density_of_conduction_states_at_300_K_per_cm3": 6.3e+19, "conduction_bottom_at": "Γ", "distance_to_the_next_conduction_band_of_its_spin_eV": 0.02, "distance_to_the_conduction_bottom_of_the_other_spin_eV": 0.19, "hole_mass_mₑ": 24, "hole_masses_by_direction_mₑ": {"along b": 9.8, "at 6° from a": 47, "at 6° from the normal to the ab plane": "over 50"}, "hole_density_of_states_mass_mₑ": 7.9, "effective_density_of_valence_states_at_300_K_per_cm3": 5.6e+20, "valence_top_at": "zone-boundary point k = (0.5, 0.5, −0.5)", "distance_to_the_next_valence_band_of_its_spin_eV": 1.97, "distance_to_the_valence_top_of_the_other_spin_eV": 1.95}, "structure": {"cell": {"a": 7.657, "b": 4.302, "c": 7.975, "beta": 108.22}, "sites": [["Rb", "1a", 0, 0, 0], ["Rb", "1e", 0.5, 0.5, 0], ["Ba", "1f", 0, 0.5, 0.5], ["Pa", "1g", 0.5, 0, 0.5], ["S", "2m", 0.275, 0, 0.7034], ["S", "2n", 0.2944, 0.5, 0.3028]], "relaxed_in": "r²SCAN+rVV10", "starting_structure": "a calculated one from the Alexandria database"}, "ground_state": {"method": "r²SCAN+rVV10", "program": "dft", "energy_above_hull_meV_per_atom": 16, "magnetic_order": "ferromagnetic", "kind_of_order_is_decided_in_this_method": false}, "notes_on_the_results": {"notes": ["Holes, whose edge lies at the zone-boundary point k = (0.5, 0.5, −0.5): 9.76 mₑ along b, 46.7 at 6° from a and 310 at 6° from the normal to the ab plane, with a harmonic mean of 23.6. Their density-of-states mass, that of one band with both spins which would hold as many carriers as all their valleys do, is 7.92 mₑ. At the edge's own wavevector, the next band of its spin lies 2.25 eV lower. Among the states within 0.1 eV of the edge, that vertical distance falls to about 1.97 eV. The other spin's edge lies about 1.95 eV lower.", "The gap of these bands, 0.63 eV, is well under HSE06's, 1.98, so their edges may be other states than the real ones, or have other shapes.", "The remaining notes are on the crystal's structure and ground state.", "The ground state's moments on protactinium are the spins alone, without the orbital moments that spin–orbit coupling brings. The real moments on protactinium, and their order, may be quite different, or they may vanish.", "The magnetic order is undecided, since the lowest states are too close to rank with confidence.", "The magnetic order is in doubt, since the runs that ranked the orders may have filled the orbitals differently."], "on_the_method": {"known_error": "We have no test on magnets or on bands as narrow as its electrons' and holes', whose masses depend strongly on the functional, and whose real carriers often hop as small polarons."}}, "run_times": {"this_property": ["r²SCAN+rVV10 single point with band energies, 5 runs (8 atoms, 144 k-points, spin-polarised): from 35 s (bands at 72 k-points) to 56 s (bands at 320 k-points) on 16 vCPUs (Intel Xeon), summing to 4.0 min.", "BoltzTraP2, band interpolation and Boltzmann transport (8 atoms, 6 bands, 481 irreducible k-points): 5 s on 4 vCPUs (AMD EPYC).", "Together these used 64 vCPU-minutes."]}}